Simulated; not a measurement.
{"formula": "HfTiMoCo", "space_group": "F-43m", "property": "magnetocrystalline anisotropy and orbital moments", "method": {"name": "r²SCAN with spin–orbit coupling, in the projected form, by second variation, summed by tetrahedra", "program": "dft", "known_error": "On 20 ferromagnetic metals in our tests, given their measured structures and orders, it had the measured easy direction for 16 and the anisotropy constant within a factor of two for 10, but another order can reverse its sign. r²SCAN has no unique form for spins that can tilt. On 60 random magnets with small cells, in the DFT code but with smearing, older PAW data and coarser k-meshes, the spin–orbit part in its multicollinear form, which we trust less, differed from the projected form's by a median of 21%, and had the other sign for 6. In the projected form, second variation came within 10% of self-consistent runs for 56 of the 58 of those that had both."}, "notes": ["In the calculated order, spins are opposed in half of the Co–Co pairs at 4.45 Å and in all at 6.29 Å. The real crystal's pattern can be another.", "With so heavy an element, second variation can be a third off a self-consistent result.", "The anisotropy is for 0 K, and includes the dipolar energy. We haven't tested the orbital moments against measurements.", "The remaining notes are on the crystal's structure and ground state.", "r²SCAN puts the magnetic metals Cr, Fe and Co too low in energy beside many of their compounds, so one that has been made can seem unstable, most of all where that element is among its competing phases."], "caution": "The crystal's structure or ground state is in some doubt; see the notes after the results.", "values": {"anisotropy_constant_MJ_per_m3": 1.89, "anisotropy_energy_meV_per_magnetic_atom": 0.73, "easy_axis": "[1 −1 1]", "direction_is_clear_of_the_k_point_error": true, "orbital_moments_μB": {"spins along [1 −1 1]": {"Ti": -0.016, "Mo": 0.003, "Co": 0.044}, "spins along [110]": {"Ti": -0.006, "Mo": 0.001, "Co": 0.045}}}, "structure": {"cell": {"a": 6.288}, "sites": [["Hf", "4a", 0, 0, 0], ["Ti", "4b", 0.5, 0.5, 0.5], ["Mo", "4c", 0.25, 0.25, 0.25], ["Co", "4d", 0.75, 0.75, 0.75]], "relaxed_in": "r²SCAN", "starting_structure": "a calculated one from the Alexandria database"}, "ground_state": {"method": "r²SCAN", "program": "dft", "energy_above_hull_meV_per_atom": 128, "magnetic_order": "antiferromagnetic"}, "notes_on_the_results": {"notes": ["Spin–orbit coupling is added to the collinear state by second variation. In r²SCAN the spin moments within atomic spheres are Hf ±0.07, Ti ±0.12, Co ±0.95 μB.", "The easy axis is [1 −1 1]. Spins at right angles to it, along [110], cost 0.73 meV per magnetic atom more, so K = 1.89 MJ/m³, to within about 0.25 from the k-points and how they are summed. The order has less symmetry than the crystal, and this is for the domain whose spins are reversed by the shortest step along [101] and kept by that along [011].", "In meV per magnetic atom, the energy along [110] less that along [1 −1 1] is made of +0.54 from spin–orbit coupling in second variation with smearing, +0.19 from removing the smearing and +0.00 from the dipolar fields between the atoms (without a sample's shape). Half the change in each element's spin–orbit energy is Hf +0.51, Ti +0.00, Mo −0.10, Co +0.03. That splits what two elements cause together equally between them, and would add up to the first part if second order were exact.", "Orbital moments are means over a site's atoms, projected on orthogonalised (Löwdin) atomic orbitals, in second variation, and positive where parallel to the atom's spin.", "The dipolar part is summed over the spin density of the run without spin–orbit coupling. It leaves out each atom's field on itself, taking an atom to be all the points that lie nearest to it.", "In its projected form, r²SCAN sees the spin density only along the direction that is being tested, so a tilt of the spins away from that direction has no exchange field.", "The moments in this calculation differ from the ground state's by up to 0.13 μB, so it may be in another electronic state, with another anisotropy.", "The finest k-mesh has 10,584 points. The directions' energies are summed on it by tetrahedra, which have no smearing but converge more slowly with the k-mesh. The density, the spin and orbital moments and the elements' shares have a Gaussian smearing of 0.1 eV. The PAW data and the cutoff, of 561 eV, are the defaults of the DFT code.", "The remaining notes are on the crystal's structure and ground state.", "Only some starts reach its moments, and DFT often gives such a metal moments that the real one lacks, so this one's may not be real.", "In its magnetic order, a distortion strains the crystal by up to 0.2%, which is averaged out in the structure that is given."]}, "run_times": {"this_property": ["r²SCAN single point (8 atoms, 392 k-points, spin-polarised): 44 s on 4 vCPUs (Intel Xeon).", "NumPy and SciPy, dipolar sum over the spin density: 3 s on 4 vCPUs (Intel Xeon).", "r²SCAN single point with force-theorem magnetic anisotropy, continued from the converged state, 3 runs (8 atoms, 392 k-points, spin-polarised): from 2.0 min to 15 min (10,584-point k-mesh for the non-self-consistent bands) on 4 vCPUs (Intel Xeon), summing to 28 min.", "Together these used 1.9 vCPU-hours."]}}